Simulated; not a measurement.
{"series": "S at the O vacancy of amorphous Al₂O₃ in a stack of amorphous Al₂O₃ on amorphous InGaZnO₄, by its depth at interface 1, amorphous InGaZnO₄ under amorphous Al₂O₃", "what_changes": "its depth, and with it the local bonds and strain, which differ from site to site", "about": "These values are gathered from the members' own records, and the series may have further members that aren't given here. A pair of members is compared in the methods that have both. The methods disagree on it if two put it in opposite orders, each by more than any stated margin, and it's otherwise too close to tell if one is within that margin. Signs are counted likewise. A percentage is null where the mean size is within the margin. Agreement between methods doesn't show that they're right.", "quantities": [{"quantity": "the binding energy against the free atoms or radicals, in eV, with the Fermi level at mid-gap in amorphous InGaZnO₄"}, {"quantity": "the energy that passivation takes up, in eV, with atoms exchanged with their elements and the Fermi level at mid-gap in amorphous InGaZnO₄"}, {"quantity": "the level +6/+5 with the passivant, in eV over the valence edge of amorphous InGaZnO₄", "methods_and_checks": ["Plane-wave PAW DFT, with waves that fade out about a cutoff of 510 eV and end at 561, the one k-point (¼, ¼, ¼) and 0.01 eV of Gaussian smearing. The meta-GGA r²SCAN and the screened hybrid HSE06 each relaxed all the atoms, at a fixed lattice. The learned potential PET-MAD proposed the forms. Each defect is in its lowest held charge, and a group such as OH is whole unless a note says otherwise. A layer's band edges are calculated apart, in the same functional on a k-mesh, and lined up by the potential at its inner atoms. They are the bulk material's, and lack a thin layer's confinement, though a monolayer's are those of the lone sheet. A crystal's have r²SCAN's shift from spin–orbit coupling, which nothing else has, and a glass's lie in the tails of its bands. Against 10 measured activation energies of H₂'s reaction with dangling bonds and of the H's loss, with zero-point terms, HSE06 was 0.35 eV off on average (16% of their size). That missed our marks, but beat predicting no change between like cases. The others' mean misses were: HISS 0.36 eV (17%), r²SCAN 0.39 eV (18%). At the Si and Ge of a channel, its barriers counted from H₂ in the gas were on average 0.33 eV too low (21%), and its energies to free an H atom 0.48 eV too high (18%). Some of the measured barriers count from H₂ dissolved in the oxide, which could move that first error by 0.1 eV (6%) either way. Those are all in Si, SiGe, SiC or SiO₂, and no other material's, passivant's or step's energy was checked. r²SCAN's anharmonic X–H stretches were on average 2.6% from 12 measured ones, some of them on free surfaces. That failed our check, as it did no better between like cases than predicting no change. Against 10 measured levels of dangling bonds at Si and SiC under SiO₂, HSE06 was 0.58 eV off on average (28% of the gap). That failed our check, as it did no better between like cases than predicting no change. On Si its +1/0 levels were on average 0.31 eV too low (28%), and its 0/−1 levels 0.13 eV too high (12%). On SiC those of a C adatom over a second-layer C, which may not be the measured centre, were 2.01 eV too high (62%). Against 46 measured levels of main-group defects in bulk crystals, placed in the middle of such stacks' channels, HSE06 gave a value for 43, and was 0.13 eV off on average (7% of the gap). That missed our marks, but beat predicting no change between like cases. Against 24 measured levels of transition metals placed likewise, HSE06 was 0.18 eV off on average (13% of the gap). That passed our check. Against 9 measured levels in insulators, which are less surely assigned, HSE06 gave a value for 7, and was 0.54 eV off on average (8% of the insulator's calculated gap), mostly too low. That missed our marks, but beat predicting no change between like cases. Against 36 measured valence offsets at insulators, HSE06 was 0.73 eV off on average (36% of their size), mostly too low. That missed our marks, but beat predicting no change between like cases. HSE06's isotropic hyperfine couplings were a median of 22% from 9 measured ones. That missed our marks, but beat predicting no change between like cases. For amorphous Al₂O₃ on amorphous InGaZnO₄, the HSE06 barrier for holes from amorphous InGaZnO₄ into amorphous Al₂O₃, as a mean over its interfaces, is 1.21 eV (127%) under one laboratory's measurement, and has the opposite sign, so which side's band edge is the higher is probably wrong here."], "members": [{"member": "at a depth of 0.6 Å (O134, which was bonded to three Al)", "note": "In HSE06 these two charges are never the lowest together. In HSE06's charge +6 the passivant has left the vacancy's neighbours, and bonds only to O130, O117 and O112. That charge's energies and levels are those of the open vacancy with the passivant beside it. In HSE06's charge +4 the passivant has left the vacancy's neighbours, and bonds only to O130 and O112. That charge's energies and levels are those of the open vacancy with the passivant beside it. With the passivant: In HSE06 these atoms have left their sites in the clean stack, by up to 2.3 Å: in charge +6, O117, O130 and Al149; in charge +5, S271, O130 and Al149; in charge +4, +3, +2 and +1, Al149. The energies and levels of such a charge include that rearrangement. With the passivant: In charge +3 the atoms ended in different forms in HSE06 and r²SCAN, so part of their difference is one of structure. With the passivant: In HSE06's charge +6 the stack has rebonded well beyond the defect, and an atom over 5 Å away has moved by over 1 Å. Its energy and levels include that rearrangement. With the passivant: In HSE06 the far atoms' potential fits the model of charge +6 poorly, so its correction is less sure."}, {"member": "at a depth of 5.1 Å (O79, which was bonded to four Al)", "note": "In HSE06 these two charges are never the lowest together. In HSE06's charge +6 the passivant has left the vacancy's neighbours, and bonds only to O228, O205 and O71. The vacancy has itself moved or spread, so that charge's energies and levels include a rearrangement, which the bare defect's may lack. In HSE06's charge +5 the passivant has left the vacancy's neighbours, and bonds only to O205 and O71. The vacancy has itself moved or spread, so that charge's energies and levels include a rearrangement, which the bare defect's may lack. In HSE06's charge +4 the passivated vacancy has moved or spread, by the test that the bare one has. Such a charge's energies and levels include that rearrangement. Bare: In r²SCAN charge +2 lies 0.55 eV lower, by its relaxation alone, once the defect has moved to a site nearby, which isn't counted here. With the passivant: In HSE06's charge +6 and +5 every held start rebonded, so that the defect left the site at which it was made, or spread into the glass. A level to a charge that stayed includes that rearrangement, which needn't be undone when the carrier returns. With the passivant: In HSE06 these atoms have left their sites in the clean stack, by up to 2.2 Å: in charge +4, S271 and O219. The energies and levels of such a charge include that rearrangement. With the passivant: In HSE06 the far atoms' potential fits the model of charge +6 poorly, so its correction is less sure."}]}, {"quantity": "the level +6/+4 with the passivant, in eV over the valence edge of amorphous InGaZnO₄", "methods_and_checks": ["Plane-wave PAW DFT, with waves that fade out about a cutoff of 510 eV and end at 561, the one k-point (¼, ¼, ¼) and 0.01 eV of Gaussian smearing. The meta-GGA r²SCAN and the screened hybrid HSE06 each relaxed all the atoms, at a fixed lattice. The learned potential PET-MAD proposed the forms. Each defect is in its lowest held charge, and a group such as OH is whole unless a note says otherwise. A layer's band edges are calculated apart, in the same functional on a k-mesh, and lined up by the potential at its inner atoms. They are the bulk material's, and lack a thin layer's confinement, though a monolayer's are those of the lone sheet. A crystal's have r²SCAN's shift from spin–orbit coupling, which nothing else has, and a glass's lie in the tails of its bands. Against 10 measured activation energies of H₂'s reaction with dangling bonds and of the H's loss, with zero-point terms, HSE06 was 0.35 eV off on average (16% of their size). That missed our marks, but beat predicting no change between like cases. The others' mean misses were: HISS 0.36 eV (17%), r²SCAN 0.39 eV (18%). At the Si and Ge of a channel, its barriers counted from H₂ in the gas were on average 0.33 eV too low (21%), and its energies to free an H atom 0.48 eV too high (18%). Some of the measured barriers count from H₂ dissolved in the oxide, which could move that first error by 0.1 eV (6%) either way. Those are all in Si, SiGe, SiC or SiO₂, and no other material's, passivant's or step's energy was checked. r²SCAN's anharmonic X–H stretches were on average 2.6% from 12 measured ones, some of them on free surfaces. That failed our check, as it did no better between like cases than predicting no change. Against 10 measured levels of dangling bonds at Si and SiC under SiO₂, HSE06 was 0.58 eV off on average (28% of the gap). That failed our check, as it did no better between like cases than predicting no change. On Si its +1/0 levels were on average 0.31 eV too low (28%), and its 0/−1 levels 0.13 eV too high (12%). On SiC those of a C adatom over a second-layer C, which may not be the measured centre, were 2.01 eV too high (62%). Against 46 measured levels of main-group defects in bulk crystals, placed in the middle of such stacks' channels, HSE06 gave a value for 43, and was 0.13 eV off on average (7% of the gap). That missed our marks, but beat predicting no change between like cases. Against 24 measured levels of transition metals placed likewise, HSE06 was 0.18 eV off on average (13% of the gap). That passed our check. Against 9 measured levels in insulators, which are less surely assigned, HSE06 gave a value for 7, and was 0.54 eV off on average (8% of the insulator's calculated gap), mostly too low. That missed our marks, but beat predicting no change between like cases. Against 36 measured valence offsets at insulators, HSE06 was 0.73 eV off on average (36% of their size), mostly too low. That missed our marks, but beat predicting no change between like cases. HSE06's isotropic hyperfine couplings were a median of 22% from 9 measured ones. That missed our marks, but beat predicting no change between like cases. For amorphous Al₂O₃ on amorphous InGaZnO₄, the HSE06 barrier for holes from amorphous InGaZnO₄ into amorphous Al₂O₃, as a mean over its interfaces, is 1.21 eV (127%) under one laboratory's measurement, and has the opposite sign, so which side's band edge is the higher is probably wrong here."], "members": [{"member": "at a depth of 0.6 Å (O134, which was bonded to three Al)", "note": "In HSE06's charge +6 the passivant has left the vacancy's neighbours, and bonds only to O130, O117 and O112. That charge's energies and levels are those of the open vacancy with the passivant beside it. In HSE06's charge +4 the passivant has left the vacancy's neighbours, and bonds only to O130 and O112. That charge's energies and levels are those of the open vacancy with the passivant beside it. With the passivant: In HSE06 these atoms have left their sites in the clean stack, by up to 2.3 Å: in charge +6, O117, O130 and Al149; in charge +5, S271, O130 and Al149; in charge +4, +3, +2 and +1, Al149. The energies and levels of such a charge include that rearrangement. With the passivant: In charge +3 the atoms ended in different forms in HSE06 and r²SCAN, so part of their difference is one of structure. With the passivant: In HSE06's charge +6 the stack has rebonded well beyond the defect, and an atom over 5 Å away has moved by over 1 Å. Its energy and levels include that rearrangement. With the passivant: In HSE06 the far atoms' potential fits the model of charge +6 poorly, so its correction is less sure.", "HISS": 0.92, "TASK": -0.68, "r²SCAN": -0.5}, {"member": "at a depth of 5.1 Å (O79, which was bonded to four Al)", "note": "In HSE06's charge +6 the passivant has left the vacancy's neighbours, and bonds only to O228, O205 and O71. The vacancy has itself moved or spread, so that charge's energies and levels include a rearrangement, which the bare defect's may lack. In HSE06's charge +5 the passivant has left the vacancy's neighbours, and bonds only to O205 and O71. The vacancy has itself moved or spread, so that charge's energies and levels include a rearrangement, which the bare defect's may lack. In HSE06's charge +4 the passivated vacancy has moved or spread, by the test that the bare one has. Such a charge's energies and levels include that rearrangement. Bare: In r²SCAN charge +2 lies 0.55 eV lower, by its relaxation alone, once the defect has moved to a site nearby, which isn't counted here. With the passivant: In HSE06's charge +6 and +5 every held start rebonded, so that the defect left the site at which it was made, or spread into the glass. A level to a charge that stayed includes that rearrangement, which needn't be undone when the carrier returns. With the passivant: In HSE06 these atoms have left their sites in the clean stack, by up to 2.2 Å: in charge +4, S271 and O219. The energies and levels of such a charge include that rearrangement. With the passivant: In HSE06 the far atoms' potential fits the model of charge +6 poorly, so its correction is less sure.", "HISS": 1.75, "TASK": 0.38, "r²SCAN": 0.38}]}, {"quantity": "the level +5/+4 with the passivant, in eV over the valence edge of amorphous InGaZnO₄", "methods_and_checks": ["Plane-wave PAW DFT, with waves that fade out about a cutoff of 510 eV and end at 561, the one k-point (¼, ¼, ¼) and 0.01 eV of Gaussian smearing. The meta-GGA r²SCAN and the screened hybrid HSE06 each relaxed all the atoms, at a fixed lattice. The learned potential PET-MAD proposed the forms. Each defect is in its lowest held charge, and a group such as OH is whole unless a note says otherwise. A layer's band edges are calculated apart, in the same functional on a k-mesh, and lined up by the potential at its inner atoms. They are the bulk material's, and lack a thin layer's confinement, though a monolayer's are those of the lone sheet. A crystal's have r²SCAN's shift from spin–orbit coupling, which nothing else has, and a glass's lie in the tails of its bands. Against 10 measured activation energies of H₂'s reaction with dangling bonds and of the H's loss, with zero-point terms, HSE06 was 0.35 eV off on average (16% of their size). That missed our marks, but beat predicting no change between like cases. The others' mean misses were: HISS 0.36 eV (17%), r²SCAN 0.39 eV (18%). At the Si and Ge of a channel, its barriers counted from H₂ in the gas were on average 0.33 eV too low (21%), and its energies to free an H atom 0.48 eV too high (18%). Some of the measured barriers count from H₂ dissolved in the oxide, which could move that first error by 0.1 eV (6%) either way. Those are all in Si, SiGe, SiC or SiO₂, and no other material's, passivant's or step's energy was checked. r²SCAN's anharmonic X–H stretches were on average 2.6% from 12 measured ones, some of them on free surfaces. That failed our check, as it did no better between like cases than predicting no change. Against 10 measured levels of dangling bonds at Si and SiC under SiO₂, HSE06 was 0.58 eV off on average (28% of the gap). That failed our check, as it did no better between like cases than predicting no change. On Si its +1/0 levels were on average 0.31 eV too low (28%), and its 0/−1 levels 0.13 eV too high (12%). On SiC those of a C adatom over a second-layer C, which may not be the measured centre, were 2.01 eV too high (62%). Against 46 measured levels of main-group defects in bulk crystals, placed in the middle of such stacks' channels, HSE06 gave a value for 43, and was 0.13 eV off on average (7% of the gap). That missed our marks, but beat predicting no change between like cases. Against 24 measured levels of transition metals placed likewise, HSE06 was 0.18 eV off on average (13% of the gap). That passed our check. Against 9 measured levels in insulators, which are less surely assigned, HSE06 gave a value for 7, and was 0.54 eV off on average (8% of the insulator's calculated gap), mostly too low. That missed our marks, but beat predicting no change between like cases. Against 36 measured valence offsets at insulators, HSE06 was 0.73 eV off on average (36% of their size), mostly too low. That missed our marks, but beat predicting no change between like cases. HSE06's isotropic hyperfine couplings were a median of 22% from 9 measured ones. That missed our marks, but beat predicting no change between like cases. For amorphous Al₂O₃ on amorphous InGaZnO₄, the HSE06 barrier for holes from amorphous InGaZnO₄ into amorphous Al₂O₃, as a mean over its interfaces, is 1.21 eV (127%) under one laboratory's measurement, and has the opposite sign, so which side's band edge is the higher is probably wrong here."], "members": [{"member": "at a depth of 0.6 Å (O134, which was bonded to three Al)", "note": "In HSE06 these two charges are never the lowest together. In HSE06's charge +6 the passivant has left the vacancy's neighbours, and bonds only to O130, O117 and O112. That charge's energies and levels are those of the open vacancy with the passivant beside it. In HSE06's charge +4 the passivant has left the vacancy's neighbours, and bonds only to O130 and O112. That charge's energies and levels are those of the open vacancy with the passivant beside it. With the passivant: In HSE06 these atoms have left their sites in the clean stack, by up to 2.3 Å: in charge +6, O117, O130 and Al149; in charge +5, S271, O130 and Al149; in charge +4, +3, +2 and +1, Al149. The energies and levels of such a charge include that rearrangement. With the passivant: In charge +3 the atoms ended in different forms in HSE06 and r²SCAN, so part of their difference is one of structure. With the passivant: In HSE06's charge +6 the stack has rebonded well beyond the defect, and an atom over 5 Å away has moved by over 1 Å. Its energy and levels include that rearrangement. With the passivant: In HSE06 the far atoms' potential fits the model of charge +6 poorly, so its correction is less sure."}, {"member": "at a depth of 5.1 Å (O79, which was bonded to four Al)", "note": "In HSE06 these two charges are never the lowest together. In HSE06's charge +6 the passivant has left the vacancy's neighbours, and bonds only to O228, O205 and O71. The vacancy has itself moved or spread, so that charge's energies and levels include a rearrangement, which the bare defect's may lack. In HSE06's charge +5 the passivant has left the vacancy's neighbours, and bonds only to O205 and O71. The vacancy has itself moved or spread, so that charge's energies and levels include a rearrangement, which the bare defect's may lack. In HSE06's charge +4 the passivated vacancy has moved or spread, by the test that the bare one has. Such a charge's energies and levels include that rearrangement. Bare: In r²SCAN charge +2 lies 0.55 eV lower, by its relaxation alone, once the defect has moved to a site nearby, which isn't counted here. With the passivant: In HSE06's charge +6 and +5 every held start rebonded, so that the defect left the site at which it was made, or spread into the glass. A level to a charge that stayed includes that rearrangement, which needn't be undone when the carrier returns. With the passivant: In HSE06 these atoms have left their sites in the clean stack, by up to 2.2 Å: in charge +4, S271 and O219. The energies and levels of such a charge include that rearrangement. With the passivant: In HSE06 the far atoms' potential fits the model of charge +6 poorly, so its correction is less sure.", "HSE06": 0.08}]}, {"quantity": "the level +4/+3 with the passivant, in eV over the valence edge of amorphous InGaZnO₄", "methods_and_checks": ["Plane-wave PAW DFT, with waves that fade out about a cutoff of 510 eV and end at 561, the one k-point (¼, ¼, ¼) and 0.01 eV of Gaussian smearing. The meta-GGA r²SCAN and the screened hybrid HSE06 each relaxed all the atoms, at a fixed lattice. The learned potential PET-MAD proposed the forms. Each defect is in its lowest held charge, and a group such as OH is whole unless a note says otherwise. A layer's band edges are calculated apart, in the same functional on a k-mesh, and lined up by the potential at its inner atoms. They are the bulk material's, and lack a thin layer's confinement, though a monolayer's are those of the lone sheet. A crystal's have r²SCAN's shift from spin–orbit coupling, which nothing else has, and a glass's lie in the tails of its bands. Against 10 measured activation energies of H₂'s reaction with dangling bonds and of the H's loss, with zero-point terms, HSE06 was 0.35 eV off on average (16% of their size). That missed our marks, but beat predicting no change between like cases. The others' mean misses were: HISS 0.36 eV (17%), r²SCAN 0.39 eV (18%). At the Si and Ge of a channel, its barriers counted from H₂ in the gas were on average 0.33 eV too low (21%), and its energies to free an H atom 0.48 eV too high (18%). Some of the measured barriers count from H₂ dissolved in the oxide, which could move that first error by 0.1 eV (6%) either way. Those are all in Si, SiGe, SiC or SiO₂, and no other material's, passivant's or step's energy was checked. r²SCAN's anharmonic X–H stretches were on average 2.6% from 12 measured ones, some of them on free surfaces. That failed our check, as it did no better between like cases than predicting no change. Against 10 measured levels of dangling bonds at Si and SiC under SiO₂, HSE06 was 0.58 eV off on average (28% of the gap). That failed our check, as it did no better between like cases than predicting no change. On Si its +1/0 levels were on average 0.31 eV too low (28%), and its 0/−1 levels 0.13 eV too high (12%). On SiC those of a C adatom over a second-layer C, which may not be the measured centre, were 2.01 eV too high (62%). Against 46 measured levels of main-group defects in bulk crystals, placed in the middle of such stacks' channels, HSE06 gave a value for 43, and was 0.13 eV off on average (7% of the gap). That missed our marks, but beat predicting no change between like cases. Against 24 measured levels of transition metals placed likewise, HSE06 was 0.18 eV off on average (13% of the gap). That passed our check. Against 9 measured levels in insulators, which are less surely assigned, HSE06 gave a value for 7, and was 0.54 eV off on average (8% of the insulator's calculated gap), mostly too low. That missed our marks, but beat predicting no change between like cases. Against 36 measured valence offsets at insulators, HSE06 was 0.73 eV off on average (36% of their size), mostly too low. That missed our marks, but beat predicting no change between like cases. HSE06's isotropic hyperfine couplings were a median of 22% from 9 measured ones. That missed our marks, but beat predicting no change between like cases. For amorphous Al₂O₃ on amorphous InGaZnO₄, the HSE06 barrier for holes from amorphous InGaZnO₄ into amorphous Al₂O₃, as a mean over its interfaces, is 1.21 eV (127%) under one laboratory's measurement, and has the opposite sign, so which side's band edge is the higher is probably wrong here."], "members": [{"member": "at a depth of 0.6 Å (O134, which was bonded to three Al)", "note": "In HSE06 these two charges are never the lowest together. In HSE06's charge +6 the passivant has left the vacancy's neighbours, and bonds only to O130, O117 and O112. That charge's energies and levels are those of the open vacancy with the passivant beside it. In HSE06's charge +4 the passivant has left the vacancy's neighbours, and bonds only to O130 and O112. That charge's energies and levels are those of the open vacancy with the passivant beside it. With the passivant: In HSE06 these atoms have left their sites in the clean stack, by up to 2.3 Å: in charge +6, O117, O130 and Al149; in charge +5, S271, O130 and Al149; in charge +4, +3, +2 and +1, Al149. The energies and levels of such a charge include that rearrangement. With the passivant: In charge +3 the atoms ended in different forms in HSE06 and r²SCAN, so part of their difference is one of structure. With the passivant: In HSE06's charge +6 the stack has rebonded well beyond the defect, and an atom over 5 Å away has moved by over 1 Å. Its energy and levels include that rearrangement. With the passivant: In HSE06 the far atoms' potential fits the model of charge +6 poorly, so its correction is less sure.", "HSE06": 2.41, "HISS": 2.97, "r²SCAN": 1.32}, {"member": "at a depth of 5.1 Å (O79, which was bonded to four Al)", "note": "In HSE06 these two charges are never the lowest together. In HSE06's charge +6 the passivant has left the vacancy's neighbours, and bonds only to O228, O205 and O71. The vacancy has itself moved or spread, so that charge's energies and levels include a rearrangement, which the bare defect's may lack. In HSE06's charge +5 the passivant has left the vacancy's neighbours, and bonds only to O205 and O71. The vacancy has itself moved or spread, so that charge's energies and levels include a rearrangement, which the bare defect's may lack. In HSE06's charge +4 the passivated vacancy has moved or spread, by the test that the bare one has. Such a charge's energies and levels include that rearrangement. Bare: In r²SCAN charge +2 lies 0.55 eV lower, by its relaxation alone, once the defect has moved to a site nearby, which isn't counted here. With the passivant: In HSE06's charge +6 and +5 every held start rebonded, so that the defect left the site at which it was made, or spread into the glass. A level to a charge that stayed includes that rearrangement, which needn't be undone when the carrier returns. With the passivant: In HSE06 these atoms have left their sites in the clean stack, by up to 2.2 Å: in charge +4, S271 and O219. The energies and levels of such a charge include that rearrangement. With the passivant: In HSE06 the far atoms' potential fits the model of charge +6 poorly, so its correction is less sure."}]}, {"quantity": "the level +4/+2 with the passivant, in eV over the valence edge of amorphous InGaZnO₄", "methods_and_checks": ["Plane-wave PAW DFT, with waves that fade out about a cutoff of 510 eV and end at 561, the one k-point (¼, ¼, ¼) and 0.01 eV of Gaussian smearing. The meta-GGA r²SCAN and the screened hybrid HSE06 each relaxed all the atoms, at a fixed lattice. The learned potential PET-MAD proposed the forms. Each defect is in its lowest held charge, and a group such as OH is whole unless a note says otherwise. A layer's band edges are calculated apart, in the same functional on a k-mesh, and lined up by the potential at its inner atoms. They are the bulk material's, and lack a thin layer's confinement, though a monolayer's are those of the lone sheet. A crystal's have r²SCAN's shift from spin–orbit coupling, which nothing else has, and a glass's lie in the tails of its bands. Against 10 measured activation energies of H₂'s reaction with dangling bonds and of the H's loss, with zero-point terms, HSE06 was 0.35 eV off on average (16% of their size). That missed our marks, but beat predicting no change between like cases. The others' mean misses were: HISS 0.36 eV (17%), r²SCAN 0.39 eV (18%). At the Si and Ge of a channel, its barriers counted from H₂ in the gas were on average 0.33 eV too low (21%), and its energies to free an H atom 0.48 eV too high (18%). Some of the measured barriers count from H₂ dissolved in the oxide, which could move that first error by 0.1 eV (6%) either way. Those are all in Si, SiGe, SiC or SiO₂, and no other material's, passivant's or step's energy was checked. r²SCAN's anharmonic X–H stretches were on average 2.6% from 12 measured ones, some of them on free surfaces. That failed our check, as it did no better between like cases than predicting no change. Against 10 measured levels of dangling bonds at Si and SiC under SiO₂, HSE06 was 0.58 eV off on average (28% of the gap). That failed our check, as it did no better between like cases than predicting no change. On Si its +1/0 levels were on average 0.31 eV too low (28%), and its 0/−1 levels 0.13 eV too high (12%). On SiC those of a C adatom over a second-layer C, which may not be the measured centre, were 2.01 eV too high (62%). Against 46 measured levels of main-group defects in bulk crystals, placed in the middle of such stacks' channels, HSE06 gave a value for 43, and was 0.13 eV off on average (7% of the gap). That missed our marks, but beat predicting no change between like cases. Against 24 measured levels of transition metals placed likewise, HSE06 was 0.18 eV off on average (13% of the gap). That passed our check. Against 9 measured levels in insulators, which are less surely assigned, HSE06 gave a value for 7, and was 0.54 eV off on average (8% of the insulator's calculated gap), mostly too low. That missed our marks, but beat predicting no change between like cases. Against 36 measured valence offsets at insulators, HSE06 was 0.73 eV off on average (36% of their size), mostly too low. That missed our marks, but beat predicting no change between like cases. HSE06's isotropic hyperfine couplings were a median of 22% from 9 measured ones. That missed our marks, but beat predicting no change between like cases. For amorphous Al₂O₃ on amorphous InGaZnO₄, the HSE06 barrier for holes from amorphous InGaZnO₄ into amorphous Al₂O₃, as a mean over its interfaces, is 1.21 eV (127%) under one laboratory's measurement, and has the opposite sign, so which side's band edge is the higher is probably wrong here."], "members": [{"member": "at a depth of 0.6 Å (O134, which was bonded to three Al)", "note": "In HSE06's charge +6 the passivant has left the vacancy's neighbours, and bonds only to O130, O117 and O112. That charge's energies and levels are those of the open vacancy with the passivant beside it. In HSE06's charge +4 the passivant has left the vacancy's neighbours, and bonds only to O130 and O112. That charge's energies and levels are those of the open vacancy with the passivant beside it. With the passivant: In HSE06 these atoms have left their sites in the clean stack, by up to 2.3 Å: in charge +6, O117, O130 and Al149; in charge +5, S271, O130 and Al149; in charge +4, +3, +2 and +1, Al149. The energies and levels of such a charge include that rearrangement. With the passivant: In charge +3 the atoms ended in different forms in HSE06 and r²SCAN, so part of their difference is one of structure. With the passivant: In HSE06's charge +6 the stack has rebonded well beyond the defect, and an atom over 5 Å away has moved by over 1 Å. Its energy and levels include that rearrangement. With the passivant: In HSE06 the far atoms' potential fits the model of charge +6 poorly, so its correction is less sure.", "HSE06": 1.64, "HISS": 2.19, "TASK": 0.69}, {"member": "at a depth of 5.1 Å (O79, which was bonded to four Al)", "note": "In HSE06's charge +6 the passivant has left the vacancy's neighbours, and bonds only to O228, O205 and O71. The vacancy has itself moved or spread, so that charge's energies and levels include a rearrangement, which the bare defect's may lack. In HSE06's charge +5 the passivant has left the vacancy's neighbours, and bonds only to O205 and O71. The vacancy has itself moved or spread, so that charge's energies and levels include a rearrangement, which the bare defect's may lack. In HSE06's charge +4 the passivated vacancy has moved or spread, by the test that the bare one has. Such a charge's energies and levels include that rearrangement. Bare: In r²SCAN charge +2 lies 0.55 eV lower, by its relaxation alone, once the defect has moved to a site nearby, which isn't counted here. With the passivant: In HSE06's charge +6 and +5 every held start rebonded, so that the defect left the site at which it was made, or spread into the glass. A level to a charge that stayed includes that rearrangement, which needn't be undone when the carrier returns. With the passivant: In HSE06 these atoms have left their sites in the clean stack, by up to 2.2 Å: in charge +4, S271 and O219. The energies and levels of such a charge include that rearrangement. With the passivant: In HSE06 the far atoms' potential fits the model of charge +6 poorly, so its correction is less sure.", "r²SCAN": 0.64}]}, {"quantity": "the level +3/+2 with the passivant, in eV over the valence edge of amorphous InGaZnO₄", "methods_and_checks": ["Plane-wave PAW DFT, with waves that fade out about a cutoff of 510 eV and end at 561, the one k-point (¼, ¼, ¼) and 0.01 eV of Gaussian smearing. The meta-GGA r²SCAN and the screened hybrid HSE06 each relaxed all the atoms, at a fixed lattice. The learned potential PET-MAD proposed the forms. Each defect is in its lowest held charge, and a group such as OH is whole unless a note says otherwise. A layer's band edges are calculated apart, in the same functional on a k-mesh, and lined up by the potential at its inner atoms. They are the bulk material's, and lack a thin layer's confinement, though a monolayer's are those of the lone sheet. A crystal's have r²SCAN's shift from spin–orbit coupling, which nothing else has, and a glass's lie in the tails of its bands. Against 10 measured activation energies of H₂'s reaction with dangling bonds and of the H's loss, with zero-point terms, HSE06 was 0.35 eV off on average (16% of their size). That missed our marks, but beat predicting no change between like cases. The others' mean misses were: HISS 0.36 eV (17%), r²SCAN 0.39 eV (18%). At the Si and Ge of a channel, its barriers counted from H₂ in the gas were on average 0.33 eV too low (21%), and its energies to free an H atom 0.48 eV too high (18%). Some of the measured barriers count from H₂ dissolved in the oxide, which could move that first error by 0.1 eV (6%) either way. Those are all in Si, SiGe, SiC or SiO₂, and no other material's, passivant's or step's energy was checked. r²SCAN's anharmonic X–H stretches were on average 2.6% from 12 measured ones, some of them on free surfaces. That failed our check, as it did no better between like cases than predicting no change. Against 10 measured levels of dangling bonds at Si and SiC under SiO₂, HSE06 was 0.58 eV off on average (28% of the gap). That failed our check, as it did no better between like cases than predicting no change. On Si its +1/0 levels were on average 0.31 eV too low (28%), and its 0/−1 levels 0.13 eV too high (12%). On SiC those of a C adatom over a second-layer C, which may not be the measured centre, were 2.01 eV too high (62%). Against 46 measured levels of main-group defects in bulk crystals, placed in the middle of such stacks' channels, HSE06 gave a value for 43, and was 0.13 eV off on average (7% of the gap). That missed our marks, but beat predicting no change between like cases. Against 24 measured levels of transition metals placed likewise, HSE06 was 0.18 eV off on average (13% of the gap). That passed our check. Against 9 measured levels in insulators, which are less surely assigned, HSE06 gave a value for 7, and was 0.54 eV off on average (8% of the insulator's calculated gap), mostly too low. That missed our marks, but beat predicting no change between like cases. Against 36 measured valence offsets at insulators, HSE06 was 0.73 eV off on average (36% of their size), mostly too low. That missed our marks, but beat predicting no change between like cases. HSE06's isotropic hyperfine couplings were a median of 22% from 9 measured ones. That missed our marks, but beat predicting no change between like cases. For amorphous Al₂O₃ on amorphous InGaZnO₄, the HSE06 barrier for holes from amorphous InGaZnO₄ into amorphous Al₂O₃, as a mean over its interfaces, is 1.21 eV (127%) under one laboratory's measurement, and has the opposite sign, so which side's band edge is the higher is probably wrong here."], "members": [{"member": "at a depth of 0.6 Å (O134, which was bonded to three Al)", "note": "In HSE06 these two charges are never the lowest together. In HSE06's charge +6 the passivant has left the vacancy's neighbours, and bonds only to O130, O117 and O112. That charge's energies and levels are those of the open vacancy with the passivant beside it. In HSE06's charge +4 the passivant has left the vacancy's neighbours, and bonds only to O130 and O112. That charge's energies and levels are those of the open vacancy with the passivant beside it. With the passivant: In HSE06 these atoms have left their sites in the clean stack, by up to 2.3 Å: in charge +6, O117, O130 and Al149; in charge +5, S271, O130 and Al149; in charge +4, +3, +2 and +1, Al149. The energies and levels of such a charge include that rearrangement. With the passivant: In charge +3 the atoms ended in different forms in HSE06 and r²SCAN, so part of their difference is one of structure. With the passivant: In HSE06's charge +6 the stack has rebonded well beyond the defect, and an atom over 5 Å away has moved by over 1 Å. Its energy and levels include that rearrangement. With the passivant: In HSE06 the far atoms' potential fits the model of charge +6 poorly, so its correction is less sure.", "HSE06": 0.86, "HISS": 1.41, "TASK": -0.14, "r²SCAN": 0.1}, {"member": "at a depth of 5.1 Å (O79, which was bonded to four Al)", "note": "In HSE06 these two charges are never the lowest together. In HSE06's charge +6 the passivant has left the vacancy's neighbours, and bonds only to O228, O205 and O71. The vacancy has itself moved or spread, so that charge's energies and levels include a rearrangement, which the bare defect's may lack. In HSE06's charge +5 the passivant has left the vacancy's neighbours, and bonds only to O205 and O71. The vacancy has itself moved or spread, so that charge's energies and levels include a rearrangement, which the bare defect's may lack. In HSE06's charge +4 the passivated vacancy has moved or spread, by the test that the bare one has. Such a charge's energies and levels include that rearrangement. Bare: In r²SCAN charge +2 lies 0.55 eV lower, by its relaxation alone, once the defect has moved to a site nearby, which isn't counted here. With the passivant: In HSE06's charge +6 and +5 every held start rebonded, so that the defect left the site at which it was made, or spread into the glass. A level to a charge that stayed includes that rearrangement, which needn't be undone when the carrier returns. With the passivant: In HSE06 these atoms have left their sites in the clean stack, by up to 2.2 Å: in charge +4, S271 and O219. The energies and levels of such a charge include that rearrangement. With the passivant: In HSE06 the far atoms' potential fits the model of charge +6 poorly, so its correction is less sure.", "HSE06": 0.4, "HISS": 0.87, "TASK": -0.54}], "agreement": {"margin": 0.05, "HISS against HSE06": {"on_each_member's_sign": {"agree": 2, "disagree": 0}, "on_each_pair's_order": {"agree": 1, "disagree": 0}, "mean_difference": 0.51, "mean_absolute_difference_as_percent_of_the_mean_size": 81.0, "mean_absolute_difference_in_changes_between_members_as_percent_of_their_mean_size": 17.4}, "TASK against HSE06": {"on_each_member's_sign": {"agree": 0, "disagree": 2}, "on_each_pair's_order": {"agree": 1, "disagree": 0}, "mean_difference": -0.97, "mean_absolute_difference_as_percent_of_the_mean_size": 154.0, "mean_absolute_difference_in_changes_between_members_as_percent_of_their_mean_size": 13.0}}}, {"quantity": "the level +2/+1 with the passivant, in eV over the valence edge of amorphous InGaZnO₄", "methods_and_checks": ["Plane-wave PAW DFT, with waves that fade out about a cutoff of 510 eV and end at 561, the one k-point (¼, ¼, ¼) and 0.01 eV of Gaussian smearing. The meta-GGA r²SCAN and the screened hybrid HSE06 each relaxed all the atoms, at a fixed lattice. The learned potential PET-MAD proposed the forms. Each defect is in its lowest held charge, and a group such as OH is whole unless a note says otherwise. A layer's band edges are calculated apart, in the same functional on a k-mesh, and lined up by the potential at its inner atoms. They are the bulk material's, and lack a thin layer's confinement, though a monolayer's are those of the lone sheet. A crystal's have r²SCAN's shift from spin–orbit coupling, which nothing else has, and a glass's lie in the tails of its bands. Against 10 measured activation energies of H₂'s reaction with dangling bonds and of the H's loss, with zero-point terms, HSE06 was 0.35 eV off on average (16% of their size). That missed our marks, but beat predicting no change between like cases. The others' mean misses were: HISS 0.36 eV (17%), r²SCAN 0.39 eV (18%). At the Si and Ge of a channel, its barriers counted from H₂ in the gas were on average 0.33 eV too low (21%), and its energies to free an H atom 0.48 eV too high (18%). Some of the measured barriers count from H₂ dissolved in the oxide, which could move that first error by 0.1 eV (6%) either way. Those are all in Si, SiGe, SiC or SiO₂, and no other material's, passivant's or step's energy was checked. r²SCAN's anharmonic X–H stretches were on average 2.6% from 12 measured ones, some of them on free surfaces. That failed our check, as it did no better between like cases than predicting no change. Against 10 measured levels of dangling bonds at Si and SiC under SiO₂, HSE06 was 0.58 eV off on average (28% of the gap). That failed our check, as it did no better between like cases than predicting no change. On Si its +1/0 levels were on average 0.31 eV too low (28%), and its 0/−1 levels 0.13 eV too high (12%). On SiC those of a C adatom over a second-layer C, which may not be the measured centre, were 2.01 eV too high (62%). Against 46 measured levels of main-group defects in bulk crystals, placed in the middle of such stacks' channels, HSE06 gave a value for 43, and was 0.13 eV off on average (7% of the gap). That missed our marks, but beat predicting no change between like cases. Against 24 measured levels of transition metals placed likewise, HSE06 was 0.18 eV off on average (13% of the gap). That passed our check. Against 9 measured levels in insulators, which are less surely assigned, HSE06 gave a value for 7, and was 0.54 eV off on average (8% of the insulator's calculated gap), mostly too low. That missed our marks, but beat predicting no change between like cases. Against 36 measured valence offsets at insulators, HSE06 was 0.73 eV off on average (36% of their size), mostly too low. That missed our marks, but beat predicting no change between like cases. HSE06's isotropic hyperfine couplings were a median of 22% from 9 measured ones. That missed our marks, but beat predicting no change between like cases. For amorphous Al₂O₃ on amorphous InGaZnO₄, the HSE06 barrier for holes from amorphous InGaZnO₄ into amorphous Al₂O₃, as a mean over its interfaces, is 1.21 eV (127%) under one laboratory's measurement, and has the opposite sign, so which side's band edge is the higher is probably wrong here."], "members": [{"member": "at a depth of 0.6 Å (O134, which was bonded to three Al)", "note": "In HSE06 these two charges are never the lowest together. In HSE06's charge +6 the passivant has left the vacancy's neighbours, and bonds only to O130, O117 and O112. That charge's energies and levels are those of the open vacancy with the passivant beside it. In HSE06's charge +4 the passivant has left the vacancy's neighbours, and bonds only to O130 and O112. That charge's energies and levels are those of the open vacancy with the passivant beside it. With the passivant: In HSE06 these atoms have left their sites in the clean stack, by up to 2.3 Å: in charge +6, O117, O130 and Al149; in charge +5, S271, O130 and Al149; in charge +4, +3, +2 and +1, Al149. The energies and levels of such a charge include that rearrangement. With the passivant: In charge +3 the atoms ended in different forms in HSE06 and r²SCAN, so part of their difference is one of structure. With the passivant: In HSE06's charge +6 the stack has rebonded well beyond the defect, and an atom over 5 Å away has moved by over 1 Å. Its energy and levels include that rearrangement. With the passivant: In HSE06 the far atoms' potential fits the model of charge +6 poorly, so its correction is less sure.", "HSE06": 2.52, "HISS": 3.12, "TASK": 1.34, "r²SCAN": 1.43}, {"member": "at a depth of 1.2 Å (O101, which was bonded to two Al and one Ga)", "note": "In HSE06 these two charges are never the lowest together. In HSE06's charge +6 the passivant has left the vacancy's neighbours, and bonds only to O199, O122 and O205. That charge's energies and levels are those of the open vacancy with the passivant beside it. Bare: In HSE06 charge +2 lies 0.25 eV lower, by its relaxation alone, once the defect has moved to a site nearby, which isn't counted here. Bare: In HSE06 these atoms have left their sites in the clean stack, by up to 1.8 Å: in charge +2, +1 and 0, Al178. The energies and levels of such a charge include that rearrangement. Bare: In charge +2 the atoms ended in different forms in HSE06 and r²SCAN, so part of their difference is one of structure. Bare: In HSE06's charge +2, +1 and 0 the stack has rebonded well beyond the defect, and an atom over 5 Å away has moved by over 1 Å. Its energy and levels include that rearrangement. With the passivant: In HSE06 these atoms have left their sites in the clean stack, by up to 1.7 Å: in charge +6 and +2, Al164 and Al178; in charge +1, Al164. The energies and levels of such a charge include that rearrangement. With the passivant: In HSE06's charge +6 the stack has rebonded well beyond the defect, and an atom over 5 Å away has moved by over 1 Å. Its energy and levels include that rearrangement. With the passivant: In HSE06 the far atoms' potential fits the model of charge +6 poorly, so its correction is less sure.", "HSE06": 1.56, "HISS": 2.09, "TASK": 0.31, "r²SCAN": 0.5}, {"member": "at a depth of 2.0 Å (O122, which was bonded to two Al and one In)", "note": "In HSE06 these two charges are never the lowest together. Bare: In charge +2 the atoms ended in different forms in HSE06 and r²SCAN, so part of their difference is one of structure. With the passivant: In HSE06 these atoms have left their sites in the clean stack, by up to 1.7 Å: in charge +6, O219 and O262. The energies and levels of such a charge include that rearrangement. With the passivant: In charge 0 the atoms ended in different forms in HSE06 and r²SCAN, so part of their difference is one of structure. With the passivant: In HSE06 the far atoms' potential fits the model of charge +6 poorly, so its correction is less sure.", "HSE06": 3.03, "HISS": 3.67, "TASK": 1.77, "r²SCAN": 1.85}, {"member": "at a depth of 5.1 Å (O79, which was bonded to four Al)", "note": "In HSE06 these two charges are never the lowest together. In HSE06's charge +6 the passivant has left the vacancy's neighbours, and bonds only to O228, O205 and O71. The vacancy has itself moved or spread, so that charge's energies and levels include a rearrangement, which the bare defect's may lack. In HSE06's charge +5 the passivant has left the vacancy's neighbours, and bonds only to O205 and O71. The vacancy has itself moved or spread, so that charge's energies and levels include a rearrangement, which the bare defect's may lack. In HSE06's charge +4 the passivated vacancy has moved or spread, by the test that the bare one has. Such a charge's energies and levels include that rearrangement. Bare: In r²SCAN charge +2 lies 0.55 eV lower, by its relaxation alone, once the defect has moved to a site nearby, which isn't counted here. With the passivant: In HSE06's charge +6 and +5 every held start rebonded, so that the defect left the site at which it was made, or spread into the glass. A level to a charge that stayed includes that rearrangement, which needn't be undone when the carrier returns. With the passivant: In HSE06 these atoms have left their sites in the clean stack, by up to 2.2 Å: in charge +4, S271 and O219. The energies and levels of such a charge include that rearrangement. With the passivant: In HSE06 the far atoms' potential fits the model of charge +6 poorly, so its correction is less sure.", "HSE06": 2.55, "HISS": 3.26, "TASK": 1.22, "r²SCAN": 1.44}], "agreement": {"margin": 0.05, "HISS against HSE06": {"on_each_member's_sign": {"agree": 4, "disagree": 0}, "on_each_pair's_order": {"agree": 5, "disagree": 0, "too_close_to_tell": 1}, "mean_difference": 0.62, "mean_absolute_difference_as_percent_of_the_mean_size": 25.7, "mean_absolute_difference_in_changes_between_members_as_percent_of_their_mean_size": 13.1}, "TASK against HSE06": {"on_each_member's_sign": {"agree": 4, "disagree": 0}, "on_each_pair's_order": {"agree": 5, "disagree": 0, "too_close_to_tell": 1}, "mean_difference": -1.25, "mean_absolute_difference_as_percent_of_the_mean_size": 52.0, "mean_absolute_difference_in_changes_between_members_as_percent_of_their_mean_size": 10.4}, "r²SCAN against HSE06": {"on_each_member's_sign": {"agree": 4, "disagree": 0}, "on_each_pair's_order": {"agree": 5, "disagree": 0, "too_close_to_tell": 1}, "mean_difference": -1.11, "mean_absolute_difference_as_percent_of_the_mean_size": 46.0, "mean_absolute_difference_in_changes_between_members_as_percent_of_their_mean_size": 8.6}}}, {"quantity": "the level +2/0 with the passivant, in eV over the valence edge of amorphous InGaZnO₄", "methods_and_checks": ["Plane-wave PAW DFT, with waves that fade out about a cutoff of 510 eV and end at 561, the one k-point (¼, ¼, ¼) and 0.01 eV of Gaussian smearing. The meta-GGA r²SCAN and the screened hybrid HSE06 each relaxed all the atoms, at a fixed lattice. The learned potential PET-MAD proposed the forms. Each defect is in its lowest held charge, and a group such as OH is whole unless a note says otherwise. A layer's band edges are calculated apart, in the same functional on a k-mesh, and lined up by the potential at its inner atoms. They are the bulk material's, and lack a thin layer's confinement, though a monolayer's are those of the lone sheet. A crystal's have r²SCAN's shift from spin–orbit coupling, which nothing else has, and a glass's lie in the tails of its bands. Against 10 measured activation energies of H₂'s reaction with dangling bonds and of the H's loss, with zero-point terms, HSE06 was 0.35 eV off on average (16% of their size). That missed our marks, but beat predicting no change between like cases. The others' mean misses were: HISS 0.36 eV (17%), r²SCAN 0.39 eV (18%). At the Si and Ge of a channel, its barriers counted from H₂ in the gas were on average 0.33 eV too low (21%), and its energies to free an H atom 0.48 eV too high (18%). Some of the measured barriers count from H₂ dissolved in the oxide, which could move that first error by 0.1 eV (6%) either way. Those are all in Si, SiGe, SiC or SiO₂, and no other material's, passivant's or step's energy was checked. r²SCAN's anharmonic X–H stretches were on average 2.6% from 12 measured ones, some of them on free surfaces. That failed our check, as it did no better between like cases than predicting no change. Against 10 measured levels of dangling bonds at Si and SiC under SiO₂, HSE06 was 0.58 eV off on average (28% of the gap). That failed our check, as it did no better between like cases than predicting no change. On Si its +1/0 levels were on average 0.31 eV too low (28%), and its 0/−1 levels 0.13 eV too high (12%). On SiC those of a C adatom over a second-layer C, which may not be the measured centre, were 2.01 eV too high (62%). Against 46 measured levels of main-group defects in bulk crystals, placed in the middle of such stacks' channels, HSE06 gave a value for 43, and was 0.13 eV off on average (7% of the gap). That missed our marks, but beat predicting no change between like cases. Against 24 measured levels of transition metals placed likewise, HSE06 was 0.18 eV off on average (13% of the gap). That passed our check. Against 9 measured levels in insulators, which are less surely assigned, HSE06 gave a value for 7, and was 0.54 eV off on average (8% of the insulator's calculated gap), mostly too low. That missed our marks, but beat predicting no change between like cases. Against 36 measured valence offsets at insulators, HSE06 was 0.73 eV off on average (36% of their size), mostly too low. That missed our marks, but beat predicting no change between like cases. HSE06's isotropic hyperfine couplings were a median of 22% from 9 measured ones. That missed our marks, but beat predicting no change between like cases. For amorphous Al₂O₃ on amorphous InGaZnO₄, the HSE06 barrier for holes from amorphous InGaZnO₄ into amorphous Al₂O₃, as a mean over its interfaces, is 1.21 eV (127%) under one laboratory's measurement, and has the opposite sign, so which side's band edge is the higher is probably wrong here."], "members": [{"member": "at a depth of 0.6 Å (O134, which was bonded to three Al)", "note": "In HSE06's charge +6 the passivant has left the vacancy's neighbours, and bonds only to O130, O117 and O112. That charge's energies and levels are those of the open vacancy with the passivant beside it. In HSE06's charge +4 the passivant has left the vacancy's neighbours, and bonds only to O130 and O112. That charge's energies and levels are those of the open vacancy with the passivant beside it. With the passivant: In HSE06 these atoms have left their sites in the clean stack, by up to 2.3 Å: in charge +6, O117, O130 and Al149; in charge +5, S271, O130 and Al149; in charge +4, +3, +2 and +1, Al149. The energies and levels of such a charge include that rearrangement. With the passivant: In charge +3 the atoms ended in different forms in HSE06 and r²SCAN, so part of their difference is one of structure. With the passivant: In HSE06's charge +6 the stack has rebonded well beyond the defect, and an atom over 5 Å away has moved by over 1 Å. Its energy and levels include that rearrangement. With the passivant: In HSE06 the far atoms' potential fits the model of charge +6 poorly, so its correction is less sure.", "HSE06": 2.02, "HISS": 2.58, "TASK": 0.89, "r²SCAN": 1.09}, {"member": "at a depth of 2.0 Å (O122, which was bonded to two Al and one In)", "note": "Bare: In charge +2 the atoms ended in different forms in HSE06 and r²SCAN, so part of their difference is one of structure. With the passivant: In HSE06 these atoms have left their sites in the clean stack, by up to 1.7 Å: in charge +6, O219 and O262. The energies and levels of such a charge include that rearrangement. With the passivant: In charge 0 the atoms ended in different forms in HSE06 and r²SCAN, so part of their difference is one of structure. With the passivant: In HSE06 the far atoms' potential fits the model of charge +6 poorly, so its correction is less sure.", "HSE06": 2.1, "TASK": 1.11, "r²SCAN": 1.14}, {"member": "at a depth of 5.1 Å (O79, which was bonded to four Al)", "note": "In HSE06's charge +6 the passivant has left the vacancy's neighbours, and bonds only to O228, O205 and O71. The vacancy has itself moved or spread, so that charge's energies and levels include a rearrangement, which the bare defect's may lack. In HSE06's charge +5 the passivant has left the vacancy's neighbours, and bonds only to O205 and O71. The vacancy has itself moved or spread, so that charge's energies and levels include a rearrangement, which the bare defect's may lack. In HSE06's charge +4 the passivated vacancy has moved or spread, by the test that the bare one has. Such a charge's energies and levels include that rearrangement. Bare: In r²SCAN charge +2 lies 0.55 eV lower, by its relaxation alone, once the defect has moved to a site nearby, which isn't counted here. With the passivant: In HSE06's charge +6 and +5 every held start rebonded, so that the defect left the site at which it was made, or spread into the glass. A level to a charge that stayed includes that rearrangement, which needn't be undone when the carrier returns. With the passivant: In HSE06 these atoms have left their sites in the clean stack, by up to 2.2 Å: in charge +4, S271 and O219. The energies and levels of such a charge include that rearrangement. With the passivant: In HSE06 the far atoms' potential fits the model of charge +6 poorly, so its correction is less sure.", "HSE06": 1.92, "HISS": 2.51, "TASK": 0.76, "r²SCAN": 0.96}]}, {"quantity": "the level +1/0 with the passivant, in eV over the valence edge of amorphous InGaZnO₄", "methods_and_checks": ["Plane-wave PAW DFT, with waves that fade out about a cutoff of 510 eV and end at 561, the one k-point (¼, ¼, ¼) and 0.01 eV of Gaussian smearing. The meta-GGA r²SCAN and the screened hybrid HSE06 each relaxed all the atoms, at a fixed lattice. The learned potential PET-MAD proposed the forms. Each defect is in its lowest held charge, and a group such as OH is whole unless a note says otherwise. A layer's band edges are calculated apart, in the same functional on a k-mesh, and lined up by the potential at its inner atoms. They are the bulk material's, and lack a thin layer's confinement, though a monolayer's are those of the lone sheet. A crystal's have r²SCAN's shift from spin–orbit coupling, which nothing else has, and a glass's lie in the tails of its bands. Against 10 measured activation energies of H₂'s reaction with dangling bonds and of the H's loss, with zero-point terms, HSE06 was 0.35 eV off on average (16% of their size). That missed our marks, but beat predicting no change between like cases. The others' mean misses were: HISS 0.36 eV (17%), r²SCAN 0.39 eV (18%). At the Si and Ge of a channel, its barriers counted from H₂ in the gas were on average 0.33 eV too low (21%), and its energies to free an H atom 0.48 eV too high (18%). Some of the measured barriers count from H₂ dissolved in the oxide, which could move that first error by 0.1 eV (6%) either way. Those are all in Si, SiGe, SiC or SiO₂, and no other material's, passivant's or step's energy was checked. r²SCAN's anharmonic X–H stretches were on average 2.6% from 12 measured ones, some of them on free surfaces. That failed our check, as it did no better between like cases than predicting no change. Against 10 measured levels of dangling bonds at Si and SiC under SiO₂, HSE06 was 0.58 eV off on average (28% of the gap). That failed our check, as it did no better between like cases than predicting no change. On Si its +1/0 levels were on average 0.31 eV too low (28%), and its 0/−1 levels 0.13 eV too high (12%). On SiC those of a C adatom over a second-layer C, which may not be the measured centre, were 2.01 eV too high (62%). Against 46 measured levels of main-group defects in bulk crystals, placed in the middle of such stacks' channels, HSE06 gave a value for 43, and was 0.13 eV off on average (7% of the gap). That missed our marks, but beat predicting no change between like cases. Against 24 measured levels of transition metals placed likewise, HSE06 was 0.18 eV off on average (13% of the gap). That passed our check. Against 9 measured levels in insulators, which are less surely assigned, HSE06 gave a value for 7, and was 0.54 eV off on average (8% of the insulator's calculated gap), mostly too low. That missed our marks, but beat predicting no change between like cases. Against 36 measured valence offsets at insulators, HSE06 was 0.73 eV off on average (36% of their size), mostly too low. That missed our marks, but beat predicting no change between like cases. HSE06's isotropic hyperfine couplings were a median of 22% from 9 measured ones. That missed our marks, but beat predicting no change between like cases. For amorphous Al₂O₃ on amorphous InGaZnO₄, the HSE06 barrier for holes from amorphous InGaZnO₄ into amorphous Al₂O₃, as a mean over its interfaces, is 1.21 eV (127%) under one laboratory's measurement, and has the opposite sign, so which side's band edge is the higher is probably wrong here."], "members": [{"member": "at a depth of 0.6 Å (O134, which was bonded to three Al)", "note": "In HSE06 these two charges are never the lowest together. In HSE06's charge +6 the passivant has left the vacancy's neighbours, and bonds only to O130, O117 and O112. That charge's energies and levels are those of the open vacancy with the passivant beside it. In HSE06's charge +4 the passivant has left the vacancy's neighbours, and bonds only to O130 and O112. That charge's energies and levels are those of the open vacancy with the passivant beside it. With the passivant: In HSE06 these atoms have left their sites in the clean stack, by up to 2.3 Å: in charge +6, O117, O130 and Al149; in charge +5, S271, O130 and Al149; in charge +4, +3, +2 and +1, Al149. The energies and levels of such a charge include that rearrangement. With the passivant: In charge +3 the atoms ended in different forms in HSE06 and r²SCAN, so part of their difference is one of structure. With the passivant: In HSE06's charge +6 the stack has rebonded well beyond the defect, and an atom over 5 Å away has moved by over 1 Å. Its energy and levels include that rearrangement. With the passivant: In HSE06 the far atoms' potential fits the model of charge +6 poorly, so its correction is less sure.", "HSE06": 1.52, "HISS": 2.04, "TASK": 0.44, "r²SCAN": 0.76}, {"member": "at a depth of 1.2 Å (O101, which was bonded to two Al and one Ga)", "note": "In HSE06 these two charges are never the lowest together. In HSE06's charge +6 the passivant has left the vacancy's neighbours, and bonds only to O199, O122 and O205. That charge's energies and levels are those of the open vacancy with the passivant beside it. Bare: In HSE06 charge +2 lies 0.25 eV lower, by its relaxation alone, once the defect has moved to a site nearby, which isn't counted here. Bare: In HSE06 these atoms have left their sites in the clean stack, by up to 1.8 Å: in charge +2, +1 and 0, Al178. The energies and levels of such a charge include that rearrangement. Bare: In charge +2 the atoms ended in different forms in HSE06 and r²SCAN, so part of their difference is one of structure. Bare: In HSE06's charge +2, +1 and 0 the stack has rebonded well beyond the defect, and an atom over 5 Å away has moved by over 1 Å. Its energy and levels include that rearrangement. With the passivant: In HSE06 these atoms have left their sites in the clean stack, by up to 1.7 Å: in charge +6 and +2, Al164 and Al178; in charge +1, Al164. The energies and levels of such a charge include that rearrangement. With the passivant: In HSE06's charge +6 the stack has rebonded well beyond the defect, and an atom over 5 Å away has moved by over 1 Å. Its energy and levels include that rearrangement. With the passivant: In HSE06 the far atoms' potential fits the model of charge +6 poorly, so its correction is less sure.", "HSE06": 0.79, "HISS": 1.16, "TASK": 0.07, "r²SCAN": 0.02}, {"member": "at a depth of 2.0 Å (O122, which was bonded to two Al and one In)", "note": "In HSE06 these two charges are never the lowest together. Bare: In charge +2 the atoms ended in different forms in HSE06 and r²SCAN, so part of their difference is one of structure. With the passivant: In HSE06 these atoms have left their sites in the clean stack, by up to 1.7 Å: in charge +6, O219 and O262. The energies and levels of such a charge include that rearrangement. With the passivant: In charge 0 the atoms ended in different forms in HSE06 and r²SCAN, so part of their difference is one of structure. With the passivant: In HSE06 the far atoms' potential fits the model of charge +6 poorly, so its correction is less sure.", "HSE06": 1.17, "HISS": 1.59, "TASK": 0.44}, {"member": "at a depth of 5.1 Å (O79, which was bonded to four Al)", "note": "In HSE06 these two charges are never the lowest together. In HSE06's charge +6 the passivant has left the vacancy's neighbours, and bonds only to O228, O205 and O71. The vacancy has itself moved or spread, so that charge's energies and levels include a rearrangement, which the bare defect's may lack. In HSE06's charge +5 the passivant has left the vacancy's neighbours, and bonds only to O205 and O71. The vacancy has itself moved or spread, so that charge's energies and levels include a rearrangement, which the bare defect's may lack. In HSE06's charge +4 the passivated vacancy has moved or spread, by the test that the bare one has. Such a charge's energies and levels include that rearrangement. Bare: In r²SCAN charge +2 lies 0.55 eV lower, by its relaxation alone, once the defect has moved to a site nearby, which isn't counted here. With the passivant: In HSE06's charge +6 and +5 every held start rebonded, so that the defect left the site at which it was made, or spread into the glass. A level to a charge that stayed includes that rearrangement, which needn't be undone when the carrier returns. With the passivant: In HSE06 these atoms have left their sites in the clean stack, by up to 2.2 Å: in charge +4, S271 and O219. The energies and levels of such a charge include that rearrangement. With the passivant: In HSE06 the far atoms' potential fits the model of charge +6 poorly, so its correction is less sure.", "HSE06": 1.28, "HISS": 1.76, "TASK": 0.3, "r²SCAN": 0.49}]}, {"quantity": "the level +6/+2 with the passivant, in eV over the valence edge of amorphous InGaZnO₄", "methods_and_checks": ["Plane-wave PAW DFT, with waves that fade out about a cutoff of 510 eV and end at 561, the one k-point (¼, ¼, ¼) and 0.01 eV of Gaussian smearing. The meta-GGA r²SCAN and the screened hybrid HSE06 each relaxed all the atoms, at a fixed lattice. The learned potential PET-MAD proposed the forms. Each defect is in its lowest held charge, and a group such as OH is whole unless a note says otherwise. A layer's band edges are calculated apart, in the same functional on a k-mesh, and lined up by the potential at its inner atoms. They are the bulk material's, and lack a thin layer's confinement, though a monolayer's are those of the lone sheet. A crystal's have r²SCAN's shift from spin–orbit coupling, which nothing else has, and a glass's lie in the tails of its bands. Against 10 measured activation energies of H₂'s reaction with dangling bonds and of the H's loss, with zero-point terms, HSE06 was 0.35 eV off on average (16% of their size). That missed our marks, but beat predicting no change between like cases. The others' mean misses were: HISS 0.36 eV (17%), r²SCAN 0.39 eV (18%). At the Si and Ge of a channel, its barriers counted from H₂ in the gas were on average 0.33 eV too low (21%), and its energies to free an H atom 0.48 eV too high (18%). Some of the measured barriers count from H₂ dissolved in the oxide, which could move that first error by 0.1 eV (6%) either way. Those are all in Si, SiGe, SiC or SiO₂, and no other material's, passivant's or step's energy was checked. r²SCAN's anharmonic X–H stretches were on average 2.6% from 12 measured ones, some of them on free surfaces. That failed our check, as it did no better between like cases than predicting no change. Against 10 measured levels of dangling bonds at Si and SiC under SiO₂, HSE06 was 0.58 eV off on average (28% of the gap). That failed our check, as it did no better between like cases than predicting no change. On Si its +1/0 levels were on average 0.31 eV too low (28%), and its 0/−1 levels 0.13 eV too high (12%). On SiC those of a C adatom over a second-layer C, which may not be the measured centre, were 2.01 eV too high (62%). Against 46 measured levels of main-group defects in bulk crystals, placed in the middle of such stacks' channels, HSE06 gave a value for 43, and was 0.13 eV off on average (7% of the gap). That missed our marks, but beat predicting no change between like cases. Against 24 measured levels of transition metals placed likewise, HSE06 was 0.18 eV off on average (13% of the gap). That passed our check. Against 9 measured levels in insulators, which are less surely assigned, HSE06 gave a value for 7, and was 0.54 eV off on average (8% of the insulator's calculated gap), mostly too low. That missed our marks, but beat predicting no change between like cases. Against 36 measured valence offsets at insulators, HSE06 was 0.73 eV off on average (36% of their size), mostly too low. That missed our marks, but beat predicting no change between like cases. HSE06's isotropic hyperfine couplings were a median of 22% from 9 measured ones. That missed our marks, but beat predicting no change between like cases. For amorphous Al₂O₃ on amorphous InGaZnO₄, the HSE06 barrier for holes from amorphous InGaZnO₄ into amorphous Al₂O₃, as a mean over its interfaces, is 1.21 eV (127%) under one laboratory's measurement, and has the opposite sign, so which side's band edge is the higher is probably wrong here."], "members": [{"member": "at a depth of 1.2 Å (O101, which was bonded to two Al and one Ga)", "note": "In HSE06 these two charges are never the lowest together. In HSE06's charge +6 the passivant has left the vacancy's neighbours, and bonds only to O199, O122 and O205. That charge's energies and levels are those of the open vacancy with the passivant beside it. Bare: In HSE06 charge +2 lies 0.25 eV lower, by its relaxation alone, once the defect has moved to a site nearby, which isn't counted here. Bare: In HSE06 these atoms have left their sites in the clean stack, by up to 1.8 Å: in charge +2, +1 and 0, Al178. The energies and levels of such a charge include that rearrangement. Bare: In charge +2 the atoms ended in different forms in HSE06 and r²SCAN, so part of their difference is one of structure. Bare: In HSE06's charge +2, +1 and 0 the stack has rebonded well beyond the defect, and an atom over 5 Å away has moved by over 1 Å. Its energy and levels include that rearrangement. With the passivant: In HSE06 these atoms have left their sites in the clean stack, by up to 1.7 Å: in charge +6 and +2, Al164 and Al178; in charge +1, Al164. The energies and levels of such a charge include that rearrangement. With the passivant: In HSE06's charge +6 the stack has rebonded well beyond the defect, and an atom over 5 Å away has moved by over 1 Å. Its energy and levels include that rearrangement. With the passivant: In HSE06 the far atoms' potential fits the model of charge +6 poorly, so its correction is less sure.", "HSE06": 1.9, "TASK": 0.84, "r²SCAN": 0.94}, {"member": "at a depth of 2.0 Å (O122, which was bonded to two Al and one In)", "note": "Bare: In charge +2 the atoms ended in different forms in HSE06 and r²SCAN, so part of their difference is one of structure. With the passivant: In HSE06 these atoms have left their sites in the clean stack, by up to 1.7 Å: in charge +6, O219 and O262. The energies and levels of such a charge include that rearrangement. With the passivant: In charge 0 the atoms ended in different forms in HSE06 and r²SCAN, so part of their difference is one of structure. With the passivant: In HSE06 the far atoms' potential fits the model of charge +6 poorly, so its correction is less sure.", "HSE06": 1.3, "HISS": 1.87, "TASK": 0.27, "r²SCAN": 0.33}]}]}